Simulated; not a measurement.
{"formula": "MgHf2O5", "space_group": "Cmcm", "property": "point defect", "of": {"defect": "N on O's site", "site": ["O", "8f", 0, 0.3063, 0.0672]}, "method": {"name": "HSE06 supercell at one k-point, with the atoms held where r²SCAN left them after a search in PBEsol, and corrected for its size", "program": "VASP 6.6.1, with our DFT code for the band gap and the permittivities, and pydefect 0.10.1 for the correction", "known_error": "Only two deep acceptors' levels were checked, which were 0.06 and 0.13 eV deeper than measured."}, "notes": ["Only the nearest neighbours are listed, so longer bonds may be left out.", "The remaining notes are on the crystal's structure and ground state.", "The gap in r²SCAN is typically 20 to 30% too narrow, by our tests."], "caution": "Some of these results are doubtful; see the notes after them.", "structure": {"cell": {"a": 3.953, "b": 10.297, "c": 10.407}, "sites": [["Mg", "4c", 0, 0.1854, 0.25], ["Hf", "8f", 0, 0.1369, 0.5684], ["O", "4c", 0, 0.7717, 0.25], ["O", "8f", 0, 0.0491, 0.1136], ["O", "8f", 0, 0.3063, 0.0672]], "relaxed_in": "r²SCAN", "starting_structure": "a guess, made by putting other elements into another crystal's structure, and relaxing or resizing it with learned potentials"}, "values": {"host_band_gap_eV": 6.45, "stable_charges": [3, 2, 0, -1], "transition_levels": [{"charges": "+3/+2", "above_valence_band_eV": 0.66, "below_conduction_band_eV": 5.79}, {"charges": "+2/0", "above_valence_band_eV": 1.43, "below_conduction_band_eV": 5.03}, {"charges": "0/-1", "above_valence_band_eV": 2.11, "below_conduction_band_eV": 4.34}]}, "ground_state": {"method": "r²SCAN", "program": "our DFT code", "energy_above_hull_meV_per_atom": 42, "magnetic_order": "none"}, "notes_on_the_results": {"notes": ["Charges from +3 to −1 were calculated, in a supercell of 80 atoms whose images lie 10.3 Å apart. There, at one mean-value k-point, away from Γ, VASP relaxed 20 defect structures with PBEsol, and then, with r²SCAN, the best at each charge that the defect held. A relaxation stops, often at its first step in the second functional, once it is predicted to gain under 4 meV more in the first or 8 meV in the second, and that gain is counted. One that runs out of steps may have up to 50 meV left. The size correction (after Kumagai and Oba) uses a static permittivity of 11.0 to 13.0 by axis. Of three sites it is on the one that is lowest at a charge of −1, by 0.28 and 0.65 eV in PBEsol. Its other charges were started only there, and on another site its levels may differ.", "VASP then ran HSE06 on five of the defect's structures and on the perfect cell, with the atoms held. Those are the states that were stable in r²SCAN or might become so, and the hybrid hasn't tested any other charge. The valence-band top is the perfect cell's highest level, moved by r²SCAN's step from its k-point to the true top, and the gap of 6.5 eV is HSE06's by our DFT code. These values leave out spin–orbit coupling, which hardly changes the ground state's gap.", "As the Fermi level rises through the gap, the defect's charge goes from +3 to +2, then 0, then −1. (+3/+2) lies 0.66 eV above the valence-band top and 5.79 eV below the conduction-band bottom. (+2/0) lies 1.43 eV above the valence-band top and 5.03 eV below the conduction-band bottom. It takes more than one electron at once (negative U), and there the charge +1 lies 0.28 eV higher. (0/−1) lies 2.11 eV above the valence-band top and 4.34 eV below the conduction-band bottom.", "Counting from the valence-band top, the study from r²SCAN's energies, in the same gap, has (+3/+2) at 0.44 eV; (+2/0) at 1.28 eV; (0/−1) at 2.13 eV.", "At a charge of −1, it has 3 Hf at 2.02 to 2.15 Å and 1 Mg at 2.21 Å, where O had 3 Hf at 2.06 to 2.24 Å and 1 Mg at 2.27 Å. At a charge of 0, with one unpaired electron and 71% of the atoms' spin on one N, it has 3 Hf at 2.11 to 2.25 Å and 1 Mg at 2.41 Å, where O had 3 Hf at 2.06 to 2.24 Å and 1 Mg at 2.27 Å. At a charge of +2, with one unpaired electron and 84% of the atoms' spin on one N and one O, it has 1 O at 1.37 Å and 2 Hf at 2.16 to 2.24 Å, where O had 3 Hf at 2.06 to 2.24 Å and 1 Mg at 2.27 Å (of which 1 Mg is now 3.30 Å away and 1 Hf is now 2.55 Å away), and lies 0.9 Å off the site, and one O atom has moved 1.2 Å towards the defect's site. At a charge of +3, it has 2 O at 1.46 to 1.50 Å and 2 Hf at 2.06 to 2.37 Å, where O had 3 Hf at 2.06 to 2.24 Å and 1 Mg at 2.27 Å (of which 1 Mg is now 3.41 Å away and 1 Hf is now 3.36 Å away), and lies 1.4 Å off the site.", "In the study in r²SCAN, the last hole at a charge of +3 is bound hardly more deeply, if at all, than one that traps itself in the perfect crystal, which gains 0.79 eV with its self-interaction avoided. So it may belong or pass to the host, and that charge may not be stable. HSE06 often makes so wide a gap too narrow, by a few tenths of an eV or, in the widest, by over 2 eV, so levels may lie further from one edge or both than is given, and one just inside the true gap may be missed."]}, "run_times": {"this_property": ["Our DFT code, r²SCAN single point (16 atoms, 48 k-points): 11 s on 4 vCPUs (AMD EPYC).", "Our DFT code, HSE06 single point with band energies (16 atoms, 24 k-points, bands at 2 k-points): 48 s on 16 vCPUs (AMD EPYC).", "Our DFT code, r²SCAN single point with band energies (16 atoms, 96 k-points, bands at 4 k-points): 11 s on 4 vCPUs (AMD EPYC).", "Our DFT code, r²SCAN DFPT Γ-point phonons, permittivity and Born charges with their ground state (16 atoms, 48 k-points, further k-points of its own for the field's response): 34 s on 16 vCPUs (AMD EPYC).", "pydefect, finite-size charge corrections, 26 runs: 2 to 4 s each on 4 vCPUs (AMD EPYC), summing to 68 s.", "Its runs, timed or not, include those on the perfect crystal, and the semilocal search for the defect's structures."]}}